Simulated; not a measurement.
{"formula": "Ir4Ge5", "space_group": "P-4c2", "property": "refractive index and optical absorption", "method": {"name": "r²SCAN by independent particles, moved to HSE06's gap, without excitons, local fields, phonons or spin–orbit coupling", "program": "dft", "known_error": "In our tests on 54 crystals with direct gaps over 1.2 eV, it missed the refractive index measured below the gap by 3% on average, while Abbe numbers were about a quarter too high, and absorption near the edge was often only half the measured."}, "notes": ["If p, d or f levels of Ir form a band edge, spin–orbit coupling mixes them, which can brighten a weak or forbidden transition, though not one that parity forbids, and can shrink the spread between polarisations.", "The onsets share the error of HSE06's gap. In our tests on nine compounds of Pd, Pt or Ir without moments, none an oxide, fluoride or chloride, HSE06 missed the measured gap by 0.3 eV on average, either way.", "The remaining notes are on the crystal's structure and ground state.", "In an intermetallic compound, boride, carbide or silicide of a transition metal, the gap in r²SCAN can be too wide as well as too narrow."], "caution": "The crystal's structure or ground state is in some doubt; see the notes after the results.", "values": {"refractive_index_at_long_wavelengths": 4.93, "electronic_permittivity": 24.3, "refractive_index_at_589_nm": 4.82, "refractive_index_at_589_nm_by_polarisation": {"across c": 4.68, "along c": 5.19}, "birefringence_at_long_wavelengths": 0.129, "birefringence_at_589_nm": 0.506, "abbe_number": null, "onset_of_direct_absorption_at_1_per_μm_eV": 0.49, "onset_above_band_gap_eV": 0.05, "onset_of_direct_absorption_at_10_per_μm_eV": 1.44, "direct_absorption_at_589_nm_per_μm": 51, "efficiency_of_an_ideal_solar_cell_0.5_μm_thick_by_direct_absorption_percent": 11.0}, "structure": {"cell": {"a": 5.643, "c": 18.365}, "sites": [["Ir", "2a", 0, 0, 0.25], ["Ir", "2c", 0, 0, 0], ["Ir", "4h", 0.5, 0.5, 0.1361], ["Ir", "4i", 0, 0.5, 0.0557], ["Ir", "4i", 0, 0.5, 0.3237], ["Ge", "4e", 0.3222, 0.3222, 0.25], ["Ge", "8j", 0.1465, 0.2252, 0.6448], ["Ge", "8j", 0.1961, 0.341, 0.4445]], "relaxed_in": "r²SCAN", "starting_structure": "a calculated one from the Materials Project"}, "ground_state": {"method": "r²SCAN", "program": "dft", "energy_above_hull_meV_per_atom": 0, "magnetic_order": "none"}, "notes_on_the_results": {"notes": ["Every transition is moved up by 0.15 eV, which makes the least direct gap 0.49 eV, as in HSE06. The band gap in HSE06 is 0.43 eV, and without phonons nothing is absorbed between the two.", "The transition across r²SCAN's least direct gap, at Γ, is weak: its Kane energy 2|p|²/m is 0.44 eV, as a mean over polarisations (0.00 across c and 1.3 along c). The first transition at that point whose mean Kane energy is 1 eV or more lies 1.71 eV higher.", "Some polarisation reaches 1 per μm at 0.49 eV, and at 0.78 eV all of them do, a spread of 0.30 eV. By axis, it is first reached at 0.78 eV across c and 0.49 eV along c.", "Up to 7 eV, the mean ε₂, smoothed, has a peak of 24 at 2.0 eV.", "Light of 589 nm lies above the direct gap, so the index there is the real part of a complex one, which we haven't tested and which can change fast with the wavelength. The mean index doesn't rise from 656 nm to 486, where it is 5.46 and 4.24, so it has no Abbe number.", "Sunlight (AM1.5G) offers 66.8 mA/cm² above the band gap of 0.43 eV, of which a film 500 nm thick on a mirror, with no reflection at its front, absorbs 64.8 by direct transitions. With only the radiative loss of a perfect absorber with that gap, a film's efficiency would be 11.0%.", "The remaining notes are on the crystal's structure and ground state.", "Learned potentials relaxed some other structures of this formula and put them higher, and DFT didn't calculate them, so one may still be lower.", "The ground state's band edges weren't searched for again with spin–orbit coupling, so its gap with that may be too wide."]}, "run_times": {"this_property": ["HSE06 single point with band energies, 2 runs (36 atoms, 18 k-points): 55 s (bands at 2 k-points) and 1.7 min (bands at 3 k-points) on 32 vCPUs (AMD EPYC).", "r²SCAN single point with independent-particle optics, 2 runs (36 atoms, 64 k-points): 67 s (1 k-point for the optics, 122 empty bands) and 1.7 h (199 empty bands) on 16 vCPUs (AMD EPYC).", "Together these used 29 vCPU-hours."]}}